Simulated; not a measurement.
{"material": "amorphous Nb₀.₆Si₀.₄O₁.₉₇N₀.₂₂ on GaN", "family": "amorphous insulators on GaN and silicon carbide", "design": {"channel": "GaN", "host": "Nb", "guest": "Si", "share": 0.4, "nitrogen": 0.1}, "what": "band alignment of amorphous Nb₀.₆Si₀.₄O₁.₉₇N₀.₂₂ on GaN(0001)", "method": "The line-up is the mean of 10 stacks in r²SCAN, and the insulator's edges are the median of 6 vibrating cells in dielectric-dependent PBE0. All were quenched with the learned potential PET-MAD. The channel's edges are HSE06's, with spin–orbit coupling. The code is our DFT code, but for the channel's lattice and spin–orbit shift and the permittivity, which are VASP's. The interfaces are abrupt, with no interlayer. A stack has a gap if r²SCAN gives it over 0.3 eV at its one k-point. The others are averaged in, and the barriers are unsound if they are the majority. The optical permittivity is from r²SCAN in VASP.", "check_against_measurements": {"summary": "Barriers for holes were compared with 18 photoemission values from three groups, mostly of simple oxides on GaN. A change of insulator within one group's values was 0.63 eV off, against 1.03 eV for predicting no change, but among the metal oxides alone it was hardly better than predicting no change. Barriers for electrons failed the same check (1.6 eV off, no better than no change), and oxynitrides, the interface's own dipole and the other properties are unchecked.", "properties": {"barrier for holes": {"bar": "missed, with an error in a change of 0.63 eV, where 0.5 was allowed and predicting no change gives 1.03", "least_change_taken_as_resolved": "0.65 eV"}}, "failed": {"barrier for electrons": "an error in a change of 1.63 eV, against a bar of 0.50 and 1.60 for predicting no change"}}, "known_limit": "Against 12 measured cases on GaN and SiC, ten of this method's conduction edges were within about 0.8 eV, as often high as low. MgO's was about 3 eV too low, and that of an oxide of Al and Ti 1.5 eV too high. So a change in the barrier for electrons between insulators was no better than predicting none.", "caveats": ["By our own rule, a cell is partly crystallised if its cations' strongest Bragg peak is over half a perfect crystal's. Glassy ones have 0.15 to 0.4 of it, and some lie between.", "The hybrid's gaps of these glasses can miss those of real films by about 2 eV either way. Silica's is 9.9 eV against a measured 8.9 (Afanas'ev and Stesmans, 2000), and MgO's barriers on GaN are 2.3 eV for holes and 0.1 for electrons, against a measured 1.2 and 2.8 (Supardan and colleagues, 2019)."], "percent_of_stacks_with_a_gap": 80.0, "channel_gap_ev": 3.154, "values": {"electron_barrier_ev": 1.159, "hole_barrier_ev": 0.986, "insulator_gap_ev": 5.298}, "standard_errors_of_sampling": {"electron_barrier_ev": 0.11, "hole_barrier_ev": 0.103, "insulator_gap_ev": 0.059}, "partly_crystallised_but_counted_with_the_rest": {"stacks": "0 of 10", "cells_of_the_glass": "0 of 6"}, "definitions": "The barrier for holes is the channel's valence edge less the insulator's, and that for electrons is the insulator's conduction edge less the channel's. By our own rule, the glass's valence edge passes over one filled level for every 20 anions, which in oxides usually puts it 0.2 to 0.7 eV under the highest, and with nitrogen can put it further. Its conduction edge passes over up to as many empty levels that are spread over fewer than ten atoms.", "run_times": ["r²SCAN and HSE06 on the channel's crystal in our DFT code (4 atoms): 11 s on 16 vCPUs (Intel Xeon).", "melt, quench and vibrations of the glass with PET-MAD, 6 runs (102 atoms): 2,163 to 2,194 s each on 4 vCPUs (AMD EPYC).", "r²SCAN relaxation of the glass in our DFT code, 6 runs (102 atoms): 288 to 821 s each on 16 vCPUs (Intel Xeon).", "levels of the glass in our DFT code, once with HSE06 and twice with dielectric-dependent PBE0, 6 runs (102 atoms): 334 to 805 s each on 16 vCPUs (Intel Xeon).", "melt and quench of the insulator on the channel with PET-MAD, 10 runs (288 atoms): 973 to 1,496 s each on 16 vCPUs (AMD EPYC, Intel Xeon).", "r²SCAN relaxation of the stack in our DFT code, 10 runs (378 atoms): 355 to 1,874 s each on 16 vCPUs (Intel Xeon)."]}